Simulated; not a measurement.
{"formula": "Cu3(TeO3)2F2", "space_group": "C2/m", "property": "magnetic ground state among collinear orders", "method": {"name": "r²SCAN+U+rVV10 (U = 3 eV on Cu)", "program": "dft", "known_error": "It can choose the wrong order, or give one to a crystal that really has none, and on three antiferromagnets of divalent Cu in our tests, r²SCAN with a U made the strongest coupling 1.3 to 1.9 times the measured one. Its competing phases and elements may have used any of our builds. Put on one zero, their energies agreed within 0.13 meV per atom in nine of ten, but about one magnetic run in fifty ended in another state."}, "notes": ["The moments are spins alone, and a site's is that within a sphere whose radius is about 0.4 of its atom's shortest bond.", "A label such as Cu1 counts that element's sites, in the structure's order.", "The values with spin–orbit coupling rest on a further run, with no atom moved and the spins started along c. All the others leave it out.", "In our tests on ten oxides and oxychlorides of divalent Cu, the gap in r²SCAN with a U missed measured ones by 0.4 eV on average, and was from 1.0 too narrow to 0.4 too wide."], "caution": "Some of these results are doubtful; see the notes after them.", "values": {"magnetic_order": "antiferromagnetic", "kind_of_order_is_decided_in_this_method": true, "net_moment_μB_per_formula_unit": 0.0, "site_moments_μB": {"Cu1": [0.68, -0.68], "Cu2": [0.74, -0.74], "O1": [0.04, -0.04], "F": [0.04, -0.04]}, "with_spin_orbit": {"sizes_of_spin_moments_μB": {"Cu": 0.72}}, "without_it_on_the_same_k_points": {"sizes_of_spin_moments_μB": {"Cu": 0.72}}, "list_of_orders": [{"order": "the ground state's order (spins opposed in none of the Cu2–Cu2 pairs at 3.16 Å, all of the Cu1–Cu2 pairs at 3.50 Å, none at 3.87 Å and none of the Cu2–Cu2 pairs at 3.92 Å)", "energy_meV_per_magnetic_atom": -40}, {"order": "spins opposed in none of the Cu2–Cu2 pairs at 3.16 Å, all of the Cu1–Cu2 pairs at 3.50 Å, none at 3.87 Å and all of the Cu2–Cu2 pairs at 3.92 Å", "energy_meV_per_magnetic_atom": -39}, {"order": "spins opposed in none of the Cu2–Cu2 pairs at 3.16 Å, all of the Cu1–Cu2 pairs at 3.50 Å, all at 3.87 Å and all of the Cu2–Cu2 pairs at 3.92 Å", "energy_meV_per_magnetic_atom": -39}, {"order": "spins opposed in all of the Cu2–Cu2 pairs at 3.16 Å, half of the Cu1–Cu2 pairs at 3.50 Å, all at 3.87 Å and none of the Cu2–Cu2 pairs at 3.92 Å", "energy_meV_per_magnetic_atom": -27}, {"order": "parallel spins", "energy_meV_per_magnetic_atom": 0}]}, "structure": {"cell": {"a": 9.214, "b": 6.243, "c": 6.698, "beta": 105.85}, "sites": [["Cu", "2a", 0, 0, 0], ["Cu", "4i", 0.4352, 0, 0.1973], ["Te", "4i", 0.1696, 0, 0.6792], ["O", "4i", 0.3604, 0, 0.8568], ["O", "8j", 0.0734, 0.1956, 0.823], ["F", "4i", 0.3089, 0, 0.3811]], "relaxed_in": "r²SCAN+U+rVV10 (U = 3 eV on Cu)", "starting_structure": "a calculated one from the Open Quantum Materials Database"}, "ground_state": {"method": "r²SCAN+U+rVV10", "program": "dft", "energy_above_hull_meV_per_atom": 75}, "notes_on_the_results": {"notes": ["By their coarse meshes of k-points, the list's energies can be several meV off.", "Spins are parallel out to 3.18 Å, and opposed in all of the Cu1–Cu2 pairs at 3.50 Å and in none at 3.86 Å. The spins form alternating (010) layers, 3.1 Å apart.", "This is the lowest state found from 14 collinear starts. The list's distances and energies, per Cu, are from rougher runs with fewer k-points, on the structure relaxed from parallel spins. With the two compared states relaxed and with the full k-points, this state lies 41 meV per Cu below parallel spins. The list leaves out further states, from −38 up.", "The electrons with a U may settle in several states, and this is the lowest that a search found in this cell."]}}